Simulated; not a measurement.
{"formula": "NaCoNbS3", "space_group": "P2_1/m", "property": "plasma frequency and Fermi velocity", "method": {"name": "r²SCAN", "program": "The DFT code and BoltzTraP2 26.3.1", "known_error": "In our tests on 28 metals, its plasma frequencies missed the measured ones by 13% in the median and were mostly too high, most of all in the magnets Fe and FeSn, at 1.7 and 2.6 times the measured."}, "notes": ["BoltzTraP2 interpolated the bands from 349 irreducible k-points. The sums over the Fermi surface are at 300 K, without spin–orbit coupling. The plasma frequency is Drude's, unscreened. All electrons are taken to have one mean free path λ, which isn't calculated. Correlations that make electrons heavier are left out.", "These are the figures of the magnetic order that is given, and can change much with that order.", "The remaining notes are on the crystal's structure and ground state.", "r²SCAN can give a metal moments that are too large, or that the real one lacks, and can choose the wrong order.", "r²SCAN puts the magnetic metals Cr, Fe and Co too low in energy beside many of their compounds, so this crystal's energy above the hull may be too high."], "caution": "Some of these results are doubtful; see the notes after them.", "values": {"plasma_frequency_eV": 0.64, "rms_fermi_velocity_1e5_m_per_s": 1.35, "resistivity_times_mean_free_path_1e-16_ohm_m2": 194, "lowest_plasma_frequency_eV": 0.15, "highest_plasma_frequency_eV": 1.07, "resistivity_times_mean_free_path_along_best_axis_1e-16_ohm_m2": 72.1, "resistivity_times_mean_free_path_along_worst_axis_1e-16_ohm_m2": null}, "structure": {"cell": {"a": 7.528, "b": 3.493, "c": 8.966, "beta": 110.05}, "sites": [["Na", "2e", 0.2504, 0.25, 0.2753], ["Co", "2e", 0.0847, 0.25, 0.6042], ["Nb", "2e", 0.7007, 0.25, 0.1761], ["S", "2e", 0.0823, 0.25, 0.8517], ["S", "2e", 0.5597, 0.25, 0.8658], ["S", "2e", 0.7603, 0.25, 0.4595]], "relaxed_in": "r²SCAN", "starting_structure": "a calculated one from the Alexandria database"}, "ground_state": {"method": "r²SCAN", "program": "dft", "energy_above_hull_meV_per_atom": 31, "magnetic_order": "antiferromagnetic", "kind_of_order_is_decided_in_this_method": false}, "notes_on_the_results": {"notes": ["The plasma frequency is 1.07 eV along b, 0.25 at 11° from [101] and 0.15 along [10−1], with a root mean square of 0.64. On their own k-mesh, these sums have 0.16 states per eV and atom at the Fermi level.", "The resistivity times λ is 72.1 × 10⁻¹⁶ Ω m² along b, 842 at 7° from [101] and 2500 at 4° from [10−1], with a harmonic mean of 194. A product of over 999 isn't given as a value, since it is only rough, and the k-mesh's noise can make it far too low.", "A plasma frequency under 0.2 eV may be mostly the k-mesh's noise.", "Its free electrons move almost only along one direction. Such a metal often opens a gap by a Peierls distortion, which needs a larger cell or less symmetry than the relaxation allows.", "In this method it has few carriers, whose number rests on a slight overlap of the bands, so these figures are only rough.", "The remaining notes are on the crystal's structure and ground state.", "The magnetic order is undecided, since the lowest states are too close to rank with confidence.", "The ground state's bands, in r²SCAN, touch or overlap only slightly, and that functional can close a real gap."]}, "run_times": {"this_property": ["r²SCAN single point with band energies, 5 runs (24 atoms, 288 k-points, spin-polarised): from 58 s (bands at 52 k-points) to 2.9 min (bands at 320 k-points) on 16 vCPUs (Intel Xeon), summing to 10 min.", "BoltzTraP2, band interpolation and Boltzmann transport, 3 runs (24 atoms, 12 bands): from 3 s (52 irreducible k-points) to 4 s (349 irreducible k-points) on 4 vCPUs (AMD EPYC), summing to 10 s.", "Together these used 2.7 vCPU-hours."]}}